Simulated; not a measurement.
{"formula": "MnHf4(PO4)6", "space_group": "R-3", "property": "band gap", "method": {"name": "HSE06, without phonons or spin–orbit coupling, but for the values that name the coupling", "program": "dft"}, "notes": ["The least direct gap is taken within one spin.", "Excitations within a partly filled d shell can absorb light far below this gap.", "That is with the moments along c, and is only an estimate, since a magnet's band edges may be other states in the two methods.", "Coordinates of k are in the reciprocal axes of the conventional cell.", "The remaining notes are on the crystal's structure and ground state.", "r²SCAN+U can choose the wrong magnetic order, or give one to a crystal that really has none."], "caution": "The crystal's structure or ground state is in some doubt; see the notes after the results.", "structure": {"cell": {"a": 8.858, "c": 21.72}, "sites": [["Mn", "3a", 0, 0, 0], ["Hf", "6c", 0, 0, 0.1468], ["Hf", "6c", 0, 0, 0.3658], ["P", "18f", 0.0118, 0.295, 0.7462], ["O", "18f", 0.0157, 0.199, 0.8046], ["O", "18f", 0.0209, 0.2041, 0.4159], ["O", "18f", 0.0173, 0.1984, 0.6894], ["O", "18f", 0.0285, 0.8424, 0.9222]], "relaxed_in": "r²SCAN+U (U = 1.7 eV on Mn)", "starting_structure": "a guess, made by putting other elements into another crystal's structure, and relaxing or resizing it with learned potentials"}, "values": {"band_gap_eV": 6.05, "gap_type": "between opposite spins", "valence_top_at": "zone-boundary point k = (0.5, 0, 0.5)", "conduction_bottom_at": "zone-boundary point k = (0, 0, 1.5)", "least_direct_gap_eV": 6.13, "least_direct_gap_at": "zone-boundary point k = (0, 0, 1.5)", "band_gap_with_spin_orbit_eV": 6.05, "sizes_of_the_largest_moments_within_atomic_spheres_μB": {"Mn": 4.42}}, "ground_state": {"method": "r²SCAN+U", "program": "dft", "energy_above_hull_meV_per_atom": 0, "band_gap_eV": 4.92, "band_gap_with_spin_orbit_eV": 4.91, "magnetic_order": "ferromagnetic", "kind_of_order_is_decided_in_this_method": false}, "notes_on_the_results": {"notes": ["The valence top is in the majority spin, and the conduction bottom in the other.", "Spin–orbit coupling doesn't change the gap in r²SCAN+U on this structure, and so is taken not to change HSE06's.", "The remaining notes are on the crystal's structure and ground state.", "The magnetic order is undecided, since the lowest states are too close to rank with confidence. The spins lie 8.9 Å or more apart and hardly couple, so they would be paramagnetic at all but the lowest temperatures.", "The gap depends on the order: in r²SCAN+U and on the same k-points, another state, with opposed spins and no net moment, has a gap that is 0.05 eV wider."], "on_the_method": {"known_error": "We have no test on such salts of divalent manganese, and in our tests on ten ionic halides without moments, to which it gave 4 to 6 eV, HSE06 was 1.1 to 2.6 eV narrower than the measured band gap."}}, "run_times": {"this_property": ["HSE06 single point with band energies (35 atoms, 16 k-points, bands at 3 k-points, spin-polarised): 90 s on 16 vCPUs (AMD EPYC)."]}}